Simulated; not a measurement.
{"step": "IrI3* → IrI2* + I*", "face": "Ir(111)", "about": "Part of a network of reactions for the thermal atomic layer deposition of Ir on itself. The slab was cut from the crystal at rev-vdW-DF2's lattice (a = 3.859 Å), and is 11.1 Å thick, with its lowest 67% of atoms held. In rev-vdW-DF2's tests of this slab with Cl, CO and an adatom, a finer k-mesh than the energies' moved an energy of adsorption by up to 0.02 eV (1.0%), a wider cell (where the site was the same) by 0.05 eV (2.3%), and more held layers by 0.06 eV (2.9%), where the percentages are of those energies' mean size.", "method": "Plane-wave PAW DFT in our DFT code. rev-vdW-DF2 made the structures and vibrations, from starts that learned potentials proposed, and r²SCAN+rVV10, optB88-vdW and RPBE are single points on those structures. optB88-vdW is close kin to rev-vdW-DF2, so their agreement shows little, and RPBE has no dispersion, so it binds large fragments too weakly. A star marks what is adsorbed. Each fragment is alone in its cell on a clean face, where a film that grows is crowded and rough. Energies are electronic, with no zero-point energy unless they say so. The slab is Ir96, with its lowest 64 atoms held, in a cell of 1.03 nm² by 27.5 Å, with a dipole correction. Its k-mesh is 2×2 shifted for structures and 3×3 shifted for energies, which are extrapolated from a Gaussian smearing of 0.2 eV. Each energy had a search for lower electronic states. rev-vdW-DF2's also tested for a magnet, and the other methods have spin only where it found one. Wavenumbers are with the slab held still, so by the reduced mass the stretch of a bond to one of its atoms is too low, by up to about half where that atom is much the lighter. Reactants and products are each at their lowest found, and apart, from runs that aren't among those timed here. Atoms count as bonded within 1.22 times the sum of their covalent radii plus 0.1 Å, and hollows of different stacking aren't told apart.", "search": "The learned potential PET-MAD began 18 scans and 40 guesses with the bonds half made, and refined the lowest, which it also tried at 24 other places. Another learned potential climbed from 32 copies of the lowest tops. DFT tried 4 of the lowest paths, and a lower one may exist. Moves between sites and conformers are taken to be faster than the step. One calculator jumped between all these structures, which is the likely cause of any warning on its trajectory's energy.", "known_errors": ["Against 15 barriers of small molecules on Ru, Rh, Ir and NiAl, derived from measurements (three are those of functionals that match molecular beams, one of them RPBE), the mean absolute error was 0.41 eV (46% of the mean size) in rev-vdW-DF2, 0.50 (55%) in r²SCAN+rVV10, 0.35 (39%) in optB88-vdW and 0.16 (18%) in RPBE. On average rev-vdW-DF2 put the 7 from the gas 0.56 eV (77%) too low, the 5 splittings on the surface 0.29 eV (31%) too low and the 3 recombinations 0.28 eV (22%) too high. In rev-vdW-DF2, 29 differences between them of over 0.2 eV (0.87 on average) were 58% off, and 86% had the right sign. So rev-vdW-DF2 missed our pass mark (0.2 eV and 25%, with differences under 50% off and 85% right in sign). RPBE met it. Trends between faces are barely tested. No measured case had a halogen, a precursor or a large ligand, or was on Mo or a silicide.", "In all 26 whole reactions that were checked against tabulated enthalpies (of metal halides, carbonyls and RuO₄), all four methods put the way from the gaseous precursor to the film too far uphill, by a mean 1.6 to 1.9 eV a molecule (47% to 57% of the mean size). Their spread doesn't show this error, and how it's shared among the steps is unknown.", "A random 162 steps were searched again on PET-MAD alone, about three times as hard and from another seed. In rev-vdW-DF2 its top was over 0.1 eV lower (about 14% of a typical barrier) in 24, and that much higher in 11. Only 10 of the lower ones were converged saddles that lead to the products, and those were at most 0.5 eV lower.", "As a test of the program alone, VASP made r²SCAN+rVV10 single points on the same structures for 1099 steps of smaller fragments without spin. Its barriers differed from our DFT code's by a mean 0.004 eV (0.6% of their mean size), and by at most 0.03."], "outcome": "The top is a saddle that was converged on DFT's forces, with a negative curvature along its mode. DFT relaxations from its two sides gave the structures before and after it. Those could stop at 0.05 eV/Å, so either may be a shelf and no true minimum.", "top_above_the_reactants_eV": {"rev-vdW-DF2": 0.22, "r²SCAN+rVV10": 0.17, "optB88-vdW": 0.28, "RPBE": 0.31, "range": "0.14 eV, 57% of their mean size (0.11 eV without RPBE)"}, "reaction_energy_eV": {"rev-vdW-DF2": -0.06, "r²SCAN+rVV10": -0.17, "optB88-vdW": 0.05, "RPBE": -0.01, "range": "0.22 eV, of values near zero (0.22 eV without RPBE)", "signs": "differ"}, "rates": {"about": "By transition-state theory, at kT/h over the highest in free energy of the top and the two sides, with no tunnelling, diffusion or count of equivalent paths. Where two fragments meet, a constant is per site, and is to be multiplied by both coverages. The adsorbate's atoms vibrate harmonically on a rigid slab, with imaginary modes and those under 50 cm⁻¹ raised to that, which understates the entropy of what is loosely bound.", "°C": [200, 300, 400], "forward": {"rev-vdW-DF2_zero_point_change_to_the_top_eV": -0.01, "rev-vdW-DF2_prefactor_over_the_top_at_300_°C_per_s": "2.2e+12", "log10_rate_constant_per_s": {"rev-vdW-DF2": [10.1, 10.5, 10.8], "r²SCAN+rVV10": [10.6, 10.9, 11.1], "optB88-vdW": [9.4, 9.9, 10.3], "RPBE": [9.1, 9.6, 10.0], "range": [1.5, 1.3, 1.1], "range_without_RPBE": [1.2, 1.0, 0.8]}}, "backward": {"rev-vdW-DF2_zero_point_change_to_the_top_eV": -0.01, "rev-vdW-DF2_prefactor_over_the_top_at_300_°C_per_s": "2.9e+12", "log10_rate_constant_per_s": {"rev-vdW-DF2": [9.6, 10.1, 10.5], "r²SCAN+rVV10": [8.9, 9.5, 10.0], "optB88-vdW": [10.0, 10.5, 10.8], "RPBE": [9.0, 9.6, 10.1], "range": [1.1, 1.0, 0.8], "range_without_RPBE": [1.1, 1.0, 0.8]}}}, "in_rev-vdW-DF2": {"apart": {"IrI3*": "Ir to 3 Ir; I to 1 Ir (×3)", "IrI2*": "Ir to 3 Ir; I to 2 Ir; I to 1 Ir", "I*": "I to 3 Ir"}, "along_the_path": {"before": {"eV_against_the_top_on_the_structures_mesh": -0.2, "parting_Ir1–I4_Å": 2.65, "bonded": "Ir to 3 Ir; I to 1 Ir (×3)"}, "top": {"eV_against_the_top_on_the_structures_mesh": 0.0, "parting_Ir1–I4_Å": 3.22, "bonded": "Ir to 3 Ir; I to 1 Ir; I to 2 Ir (×2)"}, "after": {"eV_against_the_top_on_the_structures_mesh": -0.11, "parting_Ir1–I4_Å": 4.28, "bonded": "Ir to 3 Ir; I to 1 Ir; I to 2 Ir; I to 3 Ir"}}, "at_the_top": {"bonds_to_the_slab_Å": {"Ir1–Ir(s)": [2.54, 2.58, 2.75], "I2–Ir(s)": [2.72], "I3–Ir(s)": [2.75, 2.8], "I4–Ir(s)": [2.7, 2.79]}, "own_bonds_Å": {"Ir1–I2": 2.59, "Ir1–I3": 2.62}, "bader_charge_e": 0.02, "bader_charges_e": {"Ir1": -0.08, "I2": 0.0, "I3": 0.1, "I4": 0.0}, "work_function_eV": {"clean": 5.75, "with_it": 4.79}, "d_band_centre_of_the_bonded_atoms_when_clean_eV": -2.13, "largest_move_of_a_slab_atom_Å": 0.08, "wavenumbers_cm-1": "20i 34 39 48 60 65 91 100 115 133 142 174", "structure_Å": "Ir1 0.00 0.00 2.09; I2 0.09 2.50 2.75; I3 -1.48 -2.14 2.43; I4 3.13 -0.68 2.40; Ir(s) -0.03 -1.85 0.05; Ir(s) -1.48 0.53 0.04; Ir(s) 1.29 0.53 -0.04; Ir(s) -0.08 2.90 0.07; Ir(s) -2.83 -1.85 0.05; Ir(s) 2.69 -1.91 0.03; Ir(s) 4.04 0.53 0.05"}}, "run_times": ["a search for a fragment's poses with the learned potential PET-MAD (100 atoms): 463 s on 16 vCPUs (AMD EPYC).", "a search for a step's saddles with the learned potential PET-MAD (100 atoms): 687 s on 16 vCPUs (AMD EPYC).", "rev-vdW-DF2 search for a saddle and its ends in our DFT code, with the learned potential PET-MAD choosing the steps, 2 runs (100 atoms): 1,209 to 2,090 s each on 16 vCPUs (AMD EPYC).", "rev-vdW-DF2 relaxation of a slab in our DFT code (96 atoms): 58 s on 16 vCPUs (AMD EPYC).", "rev-vdW-DF2 single point on a slab in our DFT code, with a search for lower electronic states, 3 runs (96 to 100 atoms): 30 to 810 s each on 16 vCPUs (AMD EPYC).", "r²SCAN+rVV10 single point on a slab in our DFT code, with a search for lower electronic states, 2 runs (96 to 100 atoms): 206 to 379 s each on 16 vCPUs (AMD EPYC).", "optB88-vdW single point on a slab in our DFT code, with a search for lower electronic states, 2 runs (96 to 100 atoms): 52 to 94 s each on 16 vCPUs (AMD EPYC).", "RPBE single point on a slab in our DFT code, with a search for lower electronic states, 2 runs (96 to 100 atoms): 39 to 108 s each on 16 vCPUs (AMD EPYC).", "searches for saddles and their ends with a learned potential, and not DFT (100 atoms): 10 s on one shared H100.", "rev-vdW-DF2 force constants of an adsorbate by finite differences in our DFT code (100 atoms): 844 s on 16 vCPUs (AMD EPYC)."]}